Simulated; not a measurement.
{"step": "Si–H + H on an anion → bare Si + H₂, in a cell of charge +1", "site": "a dangling bond on Si, backed by two Si and one O", "place": "0.6 Å into the Si from interface 2, the lower (001) face of Si under HfO₂", "stack": "HfO₂ on Si(001)", "series": ["H that takes the H off one passivated site (at H122, a dangling bond on Si, backed by two Si and one O) in a stack of HfO₂ on Si(001), by that H", "the step X–H + H on an anion → bare X + H₂, in a cell of charge +1 (X is the site's own atom), at the dangling bonds in a stack of HfO₂ on Si(001)"], "model": "The clean cell has 237 atoms and is 10.9 × 10.9 Å in the plane. It repeats 17 Å of Si and 14 Å of amorphous HfO₂, with no vacuum. The cell is a periodic stack of 17 Å of Si(001), at its own r²SCAN lattice in the plane, and 14 Å of amorphous HfO₂, of about 10.0 g/cm³. The channel's two faces have 24 Si–O and 4 Si–H bonds, and 2 Si–Si between their own atoms. The film has just enough oxygen to close every shell. The learned potentials NEP89 and PET-MAD melted the film and cooled it over about 160 ps, with restraints that kept the faces' chosen bonds, the layers and a small dipole, and kept it from crystallising. It was chosen from several such quenches for a clean gap and a weak field in the channel, in r²SCAN. r²SCAN made and undid 24 defects in it, to let it settle, and relaxed its atoms and its period. A real interface has many local structures, and this is only one model.", "method": "Plane-wave PAW DFT in our DFT code, with waves that fade out about a cutoff of 510 eV and end at 561, the one k-point (¼, ¼, ¼) and 0.01 eV of Gaussian smearing. A model of springs sketched routes for this step, with its possible partners and the sides from which they meet. A learned potential followed those, and proposed 4 routes. The meta-GGA r²SCAN took a single point at each one's top, and relaxed the ends of each, with all atoms free in a fixed lattice. It ran a climbing-image nudged elastic band of five inner images on 3 of them, and the one with about the lowest top is given, with a preference for the named bonds and for low ends. The screened hybrid HSE06 then relaxed that route's ends and band again. The values in the double range-separated hybrid HISS are single points on HSE06's structures. A charge's periodic images are removed by this study's own solution of Komsa and Pasquarello's model for layered dielectrics. A band edge is the bulk's in the same functional, lined up by the potential in its layer. Every functional's start, top and end were solved with a search for lower electronic states. This is one step at one site of one model, and another mechanism can be lower. The energies have no vibrations, tunnelling or temperature.", "known_errors": "Against 10 measured activation energies of H₂'s reaction with dangling bonds and of the H's loss, with zero-point terms, HSE06 was 0.35 eV off on average (16% of their size). That missed our marks, but beat predicting no change between like cases. The others' mean misses were: HISS 0.36 eV (17%), r²SCAN 0.39 eV (18%). At the Si and Ge of a channel, its barriers counted from H₂ in the gas were on average 0.33 eV too low (21%), and its energies to free an H atom 0.48 eV too high (18%). Some of the measured barriers count from H₂ dissolved in the oxide, which could move that first error by 0.1 eV (6%) either way. Those are all in Si, SiGe, SiC or SiO₂, and no other material's, passivant's or step's energy was checked. This stack's HSE06 barrier for holes from Si into amorphous HfO₂, as a mean over its interfaces, is 0.20 eV (8%) under the median of 6 laboratories' measurements, which span 0.6 eV. This stack's HSE06 barrier for electrons from the valence edge of Si into amorphous HfO₂, as a mean over its interfaces, is 0.07 eV (2%) under one laboratory's measurement. In 162 cases drawn at random, a wider search from another seed found a top over 0.1 eV lower in r²SCAN for 11, by up to 1.05 eV (65% of its barrier). In 124 cases, VASP's r²SCAN barrier on the same structures differed by 0.01 eV on average (0.9%). A site alone was relaxed once from the clean stack's structure, with no search for lower forms. ", "notes": ["In r²SCAN another route's start, with the reactants placed otherwise, lies 0.06 eV under this one's, so the barrier from there is that much higher.", "The two paths differ in whether O123–Hf211 changes, so some of the functionals' spread may come from that."], "conventions": "The reaction energy is the end's less the start's. Each is this route's own local minimum, with the reactants or the products side by side, and their lowest form can lie well under it. Atoms keep their numbers in the clean stack, but for added ones and the site's own H, which follow those, and z runs across the layers. Each near atom is given in one periodic image, so a bond may cross the cell's edge. An IAO charge is an atom's charge in our DFT code's intrinsic atomic orbitals. This thin cell's gap is wider than the bulk's, so it can hold a carrier on atoms that it would leave in a thick layer.", "bonds_in_HSE06": {"broken": ["Si4–H238", "O181–H239"], "formed": ["H238–H239"]}, "barrier_eV": {"HSE06": 1.6, "HISS": 1.77, "r²SCAN": 1.5}, "reverse_barrier_eV": {"HSE06": 0.08, "HISS": 0.12, "r²SCAN": 0.05}, "reaction_energy_eV": {"HSE06": 1.52, "HISS": 1.65, "r²SCAN": 1.45}, "eV over the neutral dangling bond alone, H₂ in the gas and a hole at the valence edge of Si": {"start": {"HSE06": -1.85, "HISS": -2.17, "r²SCAN": -1.49}, "top": {"HSE06": -0.25, "HISS": -0.4, "r²SCAN": 0.01}, "end": {"HSE06": -0.32, "HISS": -0.51, "r²SCAN": -0.04}}, "agreement_of_the_functionals": {"spread_of_the_barrier": "0.27 eV, or 17% of HSE06's barrier", "all_give_the_reaction_energy_one_sign": true}, "paths": {"HSE06": {"distance_along_it_angstrom": [0.0, 0.55, 0.99, 1.51, 2.04, 2.66, 3.06], "uncorrected_energy_eV": [0.0, 0.01, 0.12, 0.56, 1.53, 1.47, 1.45], "lengths_angstrom": {"Si4–H238": [1.5, 1.5, 1.51, 1.56, 1.86, 2.1, 2.14], "O181–H239": [0.96, 0.97, 0.97, 1.04, 1.68, 2.19, 2.39], "H238–H239": [2.06, 1.95, 1.74, 1.3, 0.83, 0.77, 0.77]}}, "r²SCAN": {"distance_along_it_angstrom": [0.0, 0.58, 1.12, 1.68, 2.22, 2.73, 3.13], "uncorrected_energy_eV": [0.0, 0.02, 0.12, 0.64, 1.45, 1.41, 1.4], "lengths_angstrom": {"Si4–H238": [1.5, 1.51, 1.51, 1.6, 1.9, 2.1, 2.18], "O123–Hf211": [2.51, 2.79, 3.0, 3.02, 3.03, 3.01, 2.9], "O181–H239": [0.97, 0.97, 0.98, 1.08, 1.73, 2.14, 2.34], "H238–H239": [2.08, 1.98, 1.74, 1.24, 0.82, 0.77, 0.76]}}}, "hydrogen's_vibrations_in_r²SCAN": {"moving_atoms_with_all_others_held": ["H238", "H239"], "harmonic_modes_per_cm": {"start": [417, 684, 746, 851, 2048, 3592], "top": [116, 434, 655, 851, 1016, 3088], "end": [214, 270, 398, 447, 570, 4037]}, "note": "The top's unstable mode needs atoms that are held here, so it isn't among these, and the top's zero-point term keeps a mode too many.", "zero_point_energy_to_add_eV": {"barrier": {"H": -0.135, "D": -0.096}, "reverse_barrier": {"H": 0.014, "D": 0.01}, "reaction_energy": {"H": -0.149, "D": -0.105}}}, "rates": {"about": "Estimates as (kT/h) exp(−barrier/kT), with any zero-point term above, and with no entropy or tunnelling. They are for atoms that already lie as at that end, so the supply of a reactant isn't in them. A barrier under 0.15 eV has none, nor has a path with no top between its ends, or an end that is held or that lies over a dip. The isotope ratio is from the harmonic partition functions of the modes above. An error of 0.1 eV is a factor of 18 at 125 °C, and of 6 at 400 °C.", "forward at 125 °C": {"log10_per_second": {"HSE06": -5.6, "HISS": -7.8, "r²SCAN": -4.4}, "spread_in_decades": 3.4, "rate_over_that_with_D_for_every_moving_H": 2.5}, "forward at 400 °C": {"log10_per_second": {"HSE06": 2.2, "HISS": 0.9, "r²SCAN": 2.9}, "spread_in_decades": 2.0, "rate_over_that_with_D_for_every_moving_H": 1.6}}, "electrons_in_HSE06": {"gap of Si, eV": 1.13, "start": {"iao_charges": {"H238": -0.16, "H239": 0.39, "Si4": 0.68, "O181": -0.79}}, "top": {"iao_charges": {"H238": -0.08, "H239": 0.18, "Si4": 0.82, "O181": -0.8}}, "end": {"iao_charges": {"H238": 0.02, "H239": 0.08, "Si4": 0.83, "O181": -0.79}}}, "ends_in_HSE06": {"start": [{"atom": "H238", "bonds_angstrom": {"Si4": 1.503}}, {"atom": "H239", "bonds_angstrom": {"O181": 0.964}}, {"atom": "Si4", "bonds_angstrom": {"H238": 1.503, "O117": 1.636, "Si11": 2.324, "Si12": 2.327}, "bond_angles_degrees": [102.9, 106.0, 108.7, 110.2, 111.3, 117.0]}, {"atom": "O181", "bonds_angstrom": {"H239": 0.964, "Hf211": 2.141, "Hf153": 2.243}, "bond_angles_degrees": [111.0, 116.1, 131.2]}], "end": [{"atom": "H238", "bonds_angstrom": {"H239": 0.767}}, {"atom": "H239", "bonds_angstrom": {"H238": 0.767}}, {"atom": "Si4", "bonds_angstrom": {"O117": 1.594, "Si12": 2.287, "Si11": 2.294}, "bond_angles_degrees": [109.3, 110.9, 130.5]}, {"atom": "O181", "bonds_angstrom": {"Hf153": 1.971, "Hf211": 2.002}, "bond_angles_degrees": [131.0]}]}, "near_atoms_in_HSE06_angstrom": {"start": {"H239": [0.78, 0.27, -0.56], "H238": [-0.71, -0.67, 0.5], "O181": [1.06, 0.86, -1.27], "Si4": [-1.36, 0.0, 1.68], "O202": [-1.74, 0.71, -1.71], "O117": [-2.41, 1.13, 1.12], "Hf211": [-0.4, 2.25, -1.99], "Hf179": [-1.23, -1.11, -2.61], "O197": [0.15, -2.41, -1.96], "O116": [2.77, 1.34, 0.93], "Si12": [0.19, 1.28, 2.85], "Hf153": [3.29, 0.79, -1.52], "O125": [1.95, -2.84, 0.13], "Si5": [1.68, 2.5, 1.45], "O204": [2.63, -0.92, -2.49], "O134": [-2.32, -2.39, -1.52], "O123": [1.17, 3.28, 0.09], "Si11": [-2.63, -1.5, 2.91], "O184": [-0.4, 1.78, -3.93], "Si1": [-3.62, 2.22, 1.37], "O131": [1.04, 3.48, -2.72], "O152": [3.53, 2.8, -1.53], "O133": [2.77, 1.51, -3.63], "Si18": [-1.22, 2.66, 4.14]}, "top, those over 0.1 Å from the start": {"H239": [0.0, 0.0, 0.0], "H238": [-0.45, -0.54, 0.44], "O181": [0.88, 0.89, -1.12], "Si4": [-1.35, 0.19, 1.9], "O202": [-1.85, 0.65, -1.75], "O117": [-2.35, 1.2, 1.17], "Hf211": [-0.44, 2.15, -2.06], "O116": [2.77, 1.4, 1.03], "Si12": [0.29, 1.41, 2.94], "Hf153": [2.86, 0.78, -1.47], "Si5": [1.77, 2.62, 1.54], "O204": [2.51, -0.96, -2.5], "O123": [1.31, 3.45, 0.22], "O184": [-0.42, 1.69, -3.98], "O152": [3.46, 2.71, -1.55], "O133": [2.66, 1.42, -3.61]}, "end, those over 0.1 Å from the start": {"H239": [-0.24, -0.44, 0.3], "H238": [-0.72, -1.02, 0.47], "O181": [0.98, 0.93, -1.23], "Si4": [-1.48, 0.19, 2.07], "O117": [-2.43, 1.16, 1.23], "Hf211": [-0.38, 2.15, -2.05], "O116": [2.76, 1.41, 1.05], "Si12": [0.26, 1.39, 2.93], "Hf153": [2.92, 0.79, -1.52], "Si5": [1.73, 2.62, 1.5], "O204": [2.56, -0.97, -2.54], "O123": [1.27, 3.43, 0.18]}}, "other_routes_in_r²SCAN": ["Its top lies 0.02 eV over the given one's.", "Its top lies 0.09 eV over the given one's."], "run_times": ["r²SCAN relaxation in our DFT code (237 atoms): 120 s on 16 vCPUs (AMD EPYC).", "r²SCAN single point with a search for lower states in our DFT code, 5 runs (236 to 238 atoms): 243 to 589 s each on 16 vCPUs (AMD EPYC).", "sketches of the reaction's routes from a model of springs: 2 s on 2 vCPUs (AMD EPYC).", "searches for saddles and their ends with a learned potential, and not DFT (238 atoms): 34 s on one shared H100.", "r²SCAN single point in our DFT code, 4 runs (238 atoms): 48 to 55 s each on 16 vCPUs (AMD EPYC).", "r²SCAN relaxation of a reaction's end in our DFT code, 9 runs (236 to 238 atoms): 135 to 274 s each on 16 vCPUs (AMD EPYC, Intel Xeon).", "r²SCAN elastic band in our DFT code, 3 runs (238 atoms): 1,026 to 1,094 s each on 16 vCPUs (AMD EPYC).", "HSE06 relaxation in our DFT code (237 atoms): 712 s on 16 vCPUs (AMD EPYC).", "HSE06 single point with a search for lower states in our DFT code (237 atoms): 1,194 s on 32 vCPUs (AMD EPYC).", "HSE06 relaxation of a reaction's end in our DFT code, 2 runs (238 atoms): 832 to 1,040 s each on 16 vCPUs (AMD EPYC, Intel Xeon 6975P-C).", "HSE06 elastic band in our DFT code (238 atoms): 7,174 s on 32 vCPUs (Intel Xeon).", "HSE06 single point with a search for lower states in our DFT code, 3 runs (238 atoms): 61 to 62 s each on one H100.", "HSE06 relaxation of a reaction's end in our DFT code (236 atoms): 31 s on one H200.", "HSE06 single point with a search for lower states in our DFT code (236 atoms): 48 s on one H200.", "HISS single point with a search for lower states in our DFT code, 3 runs (238 atoms): 78 to 84 s each on one H100.", "HISS single point with a search for lower states in our DFT code (237 atoms): 1,365 s on 32 vCPUs (AMD EPYC).", "HISS single point with a search for lower states in our DFT code (236 atoms): 65 s on one H200.", "r²SCAN displacements of hydrogen in our DFT code, 3 runs (238 atoms): 409 to 1,104 s each on 16 vCPUs (AMD EPYC, Intel Xeon)."]}